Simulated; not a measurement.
{"material": "amorphous Ta₆₂Ba₁₅Zr₁₃Ge₁₀ oxide", "family": "optical oxide films and glasses", "design": {"base": "Ta", "second": "Ba", "second_percent": 15, "third": "Ge", "third_percent": 10, "fourth": "Zr", "fourth_percent": 13}, "nominal_atomic_percent": {"Ba": 4.75, "Ge": 3.16, "O": 68.35, "Ta": 19.62, "Zr": 4.11}, "method": "One cell of this glass, which learned potentials quenched from the melt and DFT then relaxed. One cell's values scatter about the glass's. Springs kept the hot anions from pairing. So fast a quench leaves more disorder than a real glass has, and the composition may really crystallise or unmix. VASP then calculated the cells in r²SCAN+rVV10 at one k-point, without spin. A cell counts as relaxed if no force is over 0.15 eV/Å. A learned potential proposes how the ions follow a strain or a field, and directions in which it slides are pinned. That can leave one cell's modulus a fifth too high. The moduli are Voigt's averages, an upper bound. Neighbours are counted within 1.32 times the cation's usual distance to its three nearest anions, and their means are over the cations. The mean bond length averages each kind of bond's median. The formation energy is from the elements' crystals and molecules, whose runs had their own cutoff and k-meshes, with no correction. The electrons' responses are plain r²SCAN's. The spectrum is of independent electrons on a finer mesh, with the empty bands raised by HSE06's shift. Tauc's line is fitted where α is 30,000 to 200,000 per cm, and no gap is given where it ends well below the cells' lowest transitions. The index is at 633 nm, from ε∞ in a finite field, with that spectrum's dispersion.", "check_against_measurements": {"summary": "Against measurements on dense films and bulk glasses of oxides and oxynitrides, this method's mean error, and its root-mean-square error in a change, were: density 1% low and 5% (45 cases); Young's modulus 18% low and 21% (29 cases); index 1% high and 3% (34 cases); dielectric constant κ 3% low and 37% (76 cases); Tauc gap 13% low and 23% (31 cases, and 1 with no value). Over amorphous materials of all sorts, they were 1% high and 2% for 50 bond lengths, and 1% high and 13% for 53 coordination numbers. No formation energy or thermal conductivity was compared.", "properties": {"density": {"bar": "met", "least_change_taken_as_resolved": "12%"}, "Young's modulus": {"bar": "missed, with an error in a change of 21% (23% among films), against a bar of 11% and 64% for predicting no change", "least_change_taken_as_resolved": "26%"}, "refractive index": {"bar": "missed, with an error in a change of 4.1% among films, against a bar of 3.5% and 19% for predicting no change", "least_change_taken_as_resolved": "7%"}, "dielectric constant κ": {"bar": "missed, with an error in a change of 37% (45% among films), against a bar of 15% and 90% for predicting no change", "least_change_taken_as_resolved": "57%"}, "Tauc gap": {"bar": "missed, with an error in a change of 23%, against a bar of 9% and 39% for predicting no change", "least_change_taken_as_resolved": "26%"}, "mean bond length": {"bar": "missed, with an error in a change of 2.7% among films, against a bar of 2% and 22% for predicting no change", "least_change_taken_as_resolved": "4%"}, "mean coordination number": {"bar": "missed, with an error in a change of 13% (15% among films), against a bar of 10% and 69% for predicting no change", "least_change_taken_as_resolved": "17%"}}}, "atoms_in_the_cell": {"Ba": 5, "Ge": 3, "O": 69, "Ta": 20, "Zr": 4}, "density_g_per_cm3": 7.037, "youngs_modulus_gpa": 85.574, "mean_coordination": 6.281, "mean_bond_length_angstrom": 2.202, "formation_energy_ev_per_atom": -3.079, "static_dielectric_constant": 19.395, "refractive_index": 2.045, "tauc_gap_ev": 4.767, "bulk_modulus_gpa": 68.412, "shear_modulus_gpa": 33.129, "electronic_dielectric_constant": 4.034, "hse06_gap_between_levels_at_gamma_ev": 4.896, "failures": [], "structure_from_the_learned_potential": {"cubic_cell_side_angstrom": 11.25, "positions_angstrom": {"Ba": [[1.944, 5.713, 3.727], [1.787, 6.925, 8.036], [8.096, 8.584, 0.922], [9.372, 4.304, 10.08], [5.672, 6.025, 10.055]], "Ge": [[7.272, 5.725, 6.797], [10.229, 5.866, 5.767], [9.356, 0.54, 5.982]], "O": [[8.515, 5.107, 5.744], [3.197, 5.857, 10.185], [6.634, 2.123, 1.719], [2.033, 0.335, 1.064], [10.469, 10.483, 1.357], [10.301, 5.82, 3.913], [9.091, 3.559, 3.124], [3.566, 3.756, 8.166], [11.218, 4.43, 6.119], [3.753, 9.79, 10.323], [5.836, 0.493, 10.236], [7.545, 9.813, 3.357], [8.816, 0.949, 3.355], [3.529, 1.866, 2.687], [8.651, 1.792, 10.431], [0.846, 8.939, 9.916], [4.742, 8.549, 8.073], [0.633, 7.103, 5.703], [9.424, 10.308, 9.955], [8.936, 5.611, 1.188], [2.833, 9.115, 6.177], [5.882, 1.082, 4.015], [6.743, 4.771, 2.825], [9.404, 10.104, 5.371], [10.322, 1.797, 5.247], [5.912, 11.038, 7.776], [7.906, 0.081, 0.902], [1.532, 9.202, 0.867], [0.508, 10.441, 6.343], [2.521, 3.736, 5.725], [10.751, 8.663, 7.664], [9.468, 7.627, 5.492], [0.323, 9.04, 3.765], [7.537, 7.069, 3.428], [1.795, 10.654, 8.475], [4.447, 2.771, 0.519], [4.365, 5.186, 2.06], [5.832, 7.318, 1.174], [4.067, 0.024, 5.322], [2.925, 1.105, 10.227], [1.601, 6.579, 1.215], [1.789, 1.117, 5.448], [5.978, 4.712, 7.277], [10.468, 7.868, 1.523], [5.262, 2.378, 6.435], [7.66, 0.882, 5.909], [9.768, 7.586, 10.179], [4.557, 7.445, 3.964], [3.837, 6.11, 6.378], [4.792, 4.099, 4.478], [6.642, 8.852, 10.026], [6.545, 7.093, 5.972], [0.417, 5.798, 10.392], [0.28, 0.409, 10.277], [0.974, 2.38, 7.712], [1.863, 3.275, 10.389], [5.297, 10.776, 2.126], [10.427, 1.981, 1.184], [0.566, 3.208, 3.782], [8.076, 8.772, 7.41], [0.383, 0.616, 3.224], [7.816, 6.179, 8.447], [10.207, 6.193, 7.612], [2.042, 3.799, 1.503], [2.679, 10.226, 3.252], [5.945, 9.607, 5.555], [9.791, 0.618, 7.65], [6.731, 3.565, 10.4], [3.433, 0.998, 7.624]], "Ta": [[8.681, 5.401, 2.956], [2.412, 10.966, 6.556], [7.205, 0.271, 2.713], [9.807, 0.378, 0.005], [0.277, 7.671, 0.139], [1.96, 5.129, 0.025], [0.858, 2.818, 5.664], [5.813, 0.67, 6.136], [9.193, 7.651, 8.362], [2.548, 2.31, 8.672], [2.727, 2.175, 0.699], [10.341, 2.14, 3.067], [11.032, 8.814, 5.558], [4.35, 4.203, 6.3], [0.875, 10.292, 2.449], [6.825, 1.848, 11.037], [5.656, 6.508, 2.767], [4.088, 0.18, 3.345], [2.039, 10.465, 10.578], [5.422, 9.924, 9.275]], "Zr": [[10.938, 10.536, 8.524], [5.189, 3.418, 2.574], [4.619, 8.076, 6.047], [7.695, 8.722, 5.162]]}}, "structure_relaxed_by_dft": {"cubic_cell_side_angstrom": 11.224, "positions_angstrom": {"Ba": [[1.947, 5.73, 3.705], [1.73, 6.814, 8.021], [8.108, 8.569, 0.958], [9.314, 4.337, 10.03], [5.663, 6.063, 10.064]], "Ge": [[7.248, 5.721, 6.772], [10.208, 5.873, 5.764], [9.321, 0.555, 5.961]], "O": [[8.493, 5.106, 5.714], [3.2, 5.806, 10.114], [6.67, 2.145, 1.75], [2.033, 0.313, 1.069], [10.417, 10.456, 1.352], [10.292, 5.798, 3.898], [9.085, 3.552, 3.068], [3.569, 3.704, 8.139], [11.167, 4.418, 6.162], [3.767, 9.74, 10.3], [5.812, 0.477, 10.227], [7.531, 9.792, 3.356], [8.812, 0.941, 3.368], [3.512, 1.858, 2.682], [8.595, 1.811, 10.438], [0.85, 8.909, 9.877], [4.734, 8.558, 8.044], [0.606, 7.058, 5.702], [9.393, 10.29, 9.91], [8.895, 5.625, 1.166], [2.749, 9.072, 6.157], [5.843, 1.072, 4.002], [6.735, 4.761, 2.846], [9.39, 10.085, 5.36], [10.31, 1.809, 5.233], [5.968, 11.006, 7.773], [7.873, 0.081, 0.9], [1.543, 9.172, 0.855], [0.481, 10.47, 6.342], [2.498, 3.779, 5.709], [10.699, 8.665, 7.65], [9.448, 7.619, 5.458], [0.33, 9.016, 3.781], [7.516, 7.057, 3.427], [1.792, 10.668, 8.463], [4.506, 2.686, 0.518], [4.39, 5.16, 2.001], [5.815, 7.341, 1.193], [4.044, 11.206, 5.3], [2.948, 1.066, 10.217], [1.64, 6.564, 1.182], [1.821, 1.142, 5.42], [5.979, 4.675, 7.259], [10.492, 7.853, 1.56], [5.223, 2.378, 6.38], [7.625, 0.902, 5.869], [9.752, 7.567, 10.192], [4.503, 7.399, 3.965], [3.832, 6.112, 6.414], [4.759, 4.143, 4.455], [6.679, 8.801, 9.99], [6.508, 7.085, 5.946], [0.411, 5.756, 10.375], [0.28, 0.41, 10.264], [0.994, 2.332, 7.686], [1.899, 3.233, 10.349], [5.288, 10.772, 2.09], [10.443, 1.972, 1.164], [0.569, 3.226, 3.77], [8.037, 8.783, 7.37], [0.395, 0.606, 3.21], [7.763, 6.212, 8.422], [10.136, 6.219, 7.62], [2.069, 3.774, 1.491], [2.663, 10.156, 3.237], [5.915, 9.598, 5.537], [9.734, 0.641, 7.639], [6.691, 3.592, 10.373], [3.503, 0.942, 7.601]], "Ta": [[8.67, 5.4, 2.945], [2.4, 10.941, 6.532], [7.189, 0.28, 2.71], [9.768, 0.399, 11.222], [0.284, 7.642, 0.136], [1.975, 5.089, 0.011], [0.85, 2.828, 5.648], [5.779, 0.647, 6.127], [9.133, 7.683, 8.381], [2.567, 2.246, 8.651], [2.752, 2.135, 0.706], [10.333, 2.131, 3.053], [11.017, 8.806, 5.578], [4.338, 4.195, 6.296], [0.853, 10.24, 2.43], [6.752, 1.878, 11.033], [5.637, 6.497, 2.77], [4.062, 0.155, 3.326], [2.054, 10.423, 10.549], [5.451, 9.901, 9.265]], "Zr": [[10.913, 10.548, 8.504], [5.19, 3.399, 2.589], [4.579, 8.061, 6.04], [7.677, 8.714, 5.154]]}}, "run_times": ["melt and quench on the learned potential PET-MAD-S 1.6 (with VASP's single points, to correct its pressure), 6 runs (101 to 104 atoms): 5,931 to 10,053 s each on 4 vCPUs (AMD EPYC).", "r²SCAN+rVV10 relaxation in VASP, 6 runs (101 to 104 atoms): 1,567 to 2,569 s each on 16 vCPUs (AMD EPYC, Intel Xeon).", "r²SCAN response to a field in VASP, 4 runs (101 to 102 atoms): 2,487 to 4,375 s each on 16 vCPUs (AMD EPYC).", "r²SCAN response to a field in VASP (again, by damped steps, as the Born charges had missed their sum rule) (101 atoms): 4,901 s on 16 vCPUs (AMD EPYC).", "r²SCAN+rVV10 force constants in VASP, 4 runs (101 to 102 atoms): 955 to 1,382 s each on 16 vCPUs (AMD EPYC, Intel Xeon).", "r²SCAN+rVV10 elastic constants in VASP, 6 runs (101 to 104 atoms): 1,592 to 2,926 s each on 16 vCPUs (AMD EPYC).", "HSE06 levels in VASP, 4 runs (101 to 102 atoms): 338 to 376 s each on 16 vCPUs (AMD EPYC).", "r²SCAN optical spectrum in VASP, 4 runs (101 to 102 atoms): 974 to 1,413 s each on 16 vCPUs (AMD EPYC)."]}